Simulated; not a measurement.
{"formula": "Zr(H2PO4)(PO4)·2H2O", "space_group": "P2_1", "property": "orbital make-up of the electronic states", "method": {"name": "r²SCAN+rVV10, with Löwdin's projections of the states", "program": "our DFT code", "known_error": "In our tests on 61 crystals, our DFT code and VASP agreed within 0.05 eV on a centre and 1 point on a share nine times in ten, but another choice of orbitals often changes a share by 10 to 60% of itself, and typically moves a centre by 0.1 eV, or by 0.3 for an early metal's d and 0.7 for a metal's p."}, "notes": ["Our DFT code projects the states on free atoms' orbitals, made orthogonal by Löwdin's method, and our own script averages over energy, so counts and shares are approximate.", "A shell's centre is the mean energy of the middle 80% of its filled states, over all its element's atoms, and its marks are the means around their 10% and 90% points. Its count includes its share of the bonds, so a formally empty shell has one too.", "What a shell has below the lowest energy that is counted, as in the 2s bands of N, O and F, is left out, so its count can be short.", "Energies are from the valence-band top, and states are counted down to −12 eV. A shell may have gaps between its marks, so its centre is a mean and needn't be a level. Weight in a distant band can pull a mark far out, and the centre too.", "The shares of the highest filled and the lowest empty state are means over any states that are degenerate with them. Those within 0.3 eV can differ, since a flatter band nearby can outweigh that state.", "The rest of the states lies in shells that aren't named, such as most elements' outer s, or in no orbital, as between the atoms. Most metals' empty p shells aren't projected on, so their neighbours' counts and shares take in part of that weight.", "The remaining notes are on the crystal's structure and ground state.", "The gap in r²SCAN+rVV10 is typically 20 to 30% too narrow, by our tests."], "caution": "The crystal's structure or ground state is in some doubt; see the notes after the results.", "structure": {"cell": {"a": 5.384, "b": 6.604, "c": 12.225, "beta": 101.04}, "sites": [["Zr", "2a", 0.1814, 0.0026, 0.369], ["H", "2a", -0.0576, 0.8523, 0.9711], ["H", "2a", 0.0051, 0.9206, 0.0948], ["H", "2a", 0.1675, 0.431, 0.2221], ["H", "2a", 0.111, 0.5953, 0.1274], ["H", "2a", 0.3535, 0.9218, 0.0385], ["H", "2a", 0.4847, 0.5933, 0.1855], ["P", "2a", 0.245, 0.5037, 0.4423], ["P", "2a", 0.3814, 0.4095, 0.8087], ["O", "2a", 0.0825, 0.4995, 0.5321], ["O", "2a", 0.1157, 0.4955, 0.775], ["O", "2a", 0.0649, 0.8334, 0.041], ["O", "2a", 0.1859, 0.3187, 0.3652], ["O", "2a", 0.1864, 0.6916, 0.3693], ["O", "2a", 0.2137, 0.4761, 0.1526], ["O", "2a", 0.3553, 0.175, 0.7958], ["O", "2a", 0.4678, 0.466, 0.9345], ["O", "2a", 0.4296, -0.0066, 0.257], ["O", "2a", 0.4752, 0.0027, 0.502]], "relaxed_in": "r²SCAN+rVV10", "starting_structure": "a measured one from the Crystallography Open Database"}, "values": {"filled_shells": {"Zr 4d": {"electrons_per_atom": 1.7, "centre_eV": -3.83, "lower_mark_eV": -7.2, "upper_mark_eV": -1.2}, "H 1s": {"electrons_per_atom": 0.4, "centre_eV": -6.62, "lower_mark_eV": -8.2, "upper_mark_eV": -3.6}, "P 3p": {"electrons_per_atom": 1.0, "centre_eV": -5.14, "lower_mark_eV": -7.2, "upper_mark_eV": -2.6}, "O 2p": {"electrons_per_atom": 5.0, "centre_eV": -2.92, "lower_mark_eV": -6.9, "upper_mark_eV": -0.6}}, "shares_within_0.3_eV_of_the_valence_band_top_percent": {"O 2p": 98, "Zr 4d": 1, "the rest": 1}, "shares_within_0.3_eV_of_the_conduction_band_bottom_percent": {"Zr 4d": 80, "O 2p": 10, "P 3p": 5, "the rest": 5}, "shares_of_the_highest_filled_state_percent": {"O 2p": 99, "the rest": 1}, "shares_of_the_lowest_empty_state_percent": {"Zr 4d": 81, "O 2p": 7, "P 3p": 7, "H 1s": 1, "the rest": 5}}, "ground_state": {"method": "r²SCAN+rVV10", "program": "our DFT code", "energy_above_hull_meV_per_atom": 14, "magnetic_order": "none"}, "notes_on_the_results": {"notes": ["The remaining notes are on the crystal's structure and ground state.", "The crystal's relaxation moved far from the starting structure."]}, "run_times": {"this_property": ["Our DFT code, r²SCAN+rVV10 single point with density of states (38 atoms, 60 k-points, 495-point k-mesh for the density of states): 1.7 min on 16 vCPUs (AMD EPYC)."]}}